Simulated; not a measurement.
{"formula": "Cr2O3F", "space_group": "Imma", "property": "orbital make-up of the electronic states", "method": {"name": "r²SCAN+U (U = 1 eV on Cr), with Löwdin's projections of the states", "program": "our DFT code", "known_error": "In our tests on eleven compounds of Cr to Ni, VASP's U, which acts on other orbitals than our DFT code's, gave the d states 1 to 9 points more of the valence edge, in one made the lowest empty state another band's, and moved the d states' centre up by up to 0.4 eV and the anion's p down by up to 0.6 in the five where those were compared, while another choice of orbitals often changes a share by 10 to 60% of itself."}, "notes": ["Our DFT code projects the states on free atoms' orbitals, made orthogonal by Löwdin's method, and our own script averages over energy, so counts and shares are approximate.", "A shell's centre is the mean energy of the middle 80% of its filled states, over all its element's atoms, and its marks are the means around their 10% and 90% points. Its count includes its share of the bonds, so a formally empty shell has one too.", "What a shell has below the lowest energy that is counted, as in the 2s bands of N, O and F, is left out, so its count can be short.", "Energies are from the Fermi level, and states are counted down to −12 eV. A shell may have gaps between its marks, so its centre is a mean and needn't be a level. Weight in a distant band can pull a mark far out, and the centre too.", "The U lowers the filled states of the shell that it acts on and raises the empty ones, so these figures depend on its size.", "Densities of states are of both spins, and are converged to about 5%, except beside narrow peaks and in dips. Those at the Fermi level are averaged over about 0.1 eV, so beside a steep edge they take in its tail.", "The rest of the states lies in shells that aren't named, such as most elements' outer s, or in no orbital, as between the atoms. Most metals' empty p shells aren't projected on, so their neighbours' counts and shares take in part of that weight.", "The remaining notes are on the crystal's structure and ground state.", "r²SCAN+U can choose the wrong magnetic order, or give one to a crystal that really has none."], "caution": "The crystal's structure or ground state is in some doubt; see the notes after the results.", "values": {"filled_shells": {"Cr 3d": {"electrons_per_atom": 4.0, "centre_eV": -3.49, "lower_mark_eV": -6.7, "upper_mark_eV": -1.1}, "O 2p": {"electrons_per_atom": 4.9, "centre_eV": -4.07, "lower_mark_eV": -6.3, "upper_mark_eV": -1.7}, "F 2p": {"electrons_per_atom": 5.6, "centre_eV": -6.67, "lower_mark_eV": -7.8, "upper_mark_eV": -4.4}}, "states_at_the_fermi_level_per_eV_per_atom": 0.29, "mean_states_per_eV_per_atom_in_ranges_from_the_fermi_level": {"−1.5 to 0 eV": 0.27, "−0.3 to 0 eV": 0.23, "0 to 0.3 eV": 0.34, "0 to 1.5 eV": 0.11}, "shares_at_the_fermi_level_percent": {"O 2p": 50, "Cr 3d": 45, "the rest": 5}, "states_at_the_fermi_level_per_eV_per_atom_of_its_element": {"Cr 3d": 0.39, "O 2p": 0.29, "F 2p": 0.006}}, "structure": {"cell": {"a": 5.876, "b": 6.25, "c": 6.543}, "sites": [["Cr", "4c", 0.25, 0.25, 0.25], ["Cr", "4e", 0, 0.25, 0.7174], ["O", "4e", 0, 0.25, 0.4381], ["O", "8g", 0.25, 0.5555, 0.25], ["F", "4e", 0, 0.25, 0.05]], "relaxed_in": "r²SCAN+U (U = 1 eV on Cr)", "starting_structure": "a calculated one from the Alexandria database"}, "ground_state": {"method": "r²SCAN+U", "program": "our DFT code", "energy_above_hull_meV_per_atom": 29, "magnetic_order": "ferromagnetic"}, "notes_on_the_results": {"notes": ["Within 1.5 eV of the Fermi level the density of states, per eV and atom and averaged over about 0.1 eV, is highest (0.55) at the lower end of that range. Unaveraged, it is under 0.002, as in a gap or a very light band, from about +0.72 to +1.27 eV.", "The remaining notes are on the crystal's structure and ground state.", "The electrons with a U may settle in several states, and this is the lowest that a search found in this cell.", "The crystal comes out as a metal with its U, which suits insulators: a U favours moments, and an order of charges or orbitals that would open a gap can be missed."]}, "run_times": {"this_property": ["Our DFT code, r²SCAN+U single point with density of states (12 atoms, 8×8×8 k-mesh, 15×15×15 k-mesh for the density of states, spin-polarised): 70 s on 16 vCPUs (Intel Xeon)."]}}